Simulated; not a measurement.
{"formula": "ErSi2", "space_group": "P6/mmm", "property": "relaxed structure and ground state", "method": {"name": "LAK", "program": "VASP 6.6.1", "in_general": "The crystal is relaxed with density functional theory in VASP, a plane-wave PAW code, using LAK, a meta-GGA functional, with spin. DFT starts from a learned potential's guess (PET-MAD or PET-OMat) where that lies near the starting structure, and from the starting structure too where the guess goes far. A few collinear magnetic orders are tried wherever a moment survives, and the relaxation keeps the starting symmetry unless such an order lowers it. All this is at 0 K, for perfectly ordered crystals, without zero-point energy, spin–orbit coupling, a Hubbard U or long-range dispersion forces. VASP gives the energies, forces and stresses, and our own optimiser moves the atoms and the cell, with the stress corrected for the finite cutoff.", "caveats": ["Holding 4f in the core can leave false steps in formation energy against La and Lu, which keep it in the valence. We haven't measured them in LAK. A frozen 4f shell overstates the lanthanides' contraction. In our r²SCAN tests against measured cells, insulators' volumes were typically 2% too large with Pr or Nd and 1 to 2% too small with Dy to Tm, against 0.5% too large with Y, La or Lu.", "The real crystal lacks some of its Si. This is the ideal structure, with none missing.", "Our PAW files hold the 4f electrons of Er in the core, as those of a trivalent ion, so its 4f moments and levels are left out unless a method treats that shell by name."]}, "notes": ["Er is calculated as trivalent, with its 4f electrons held in the core, so their moment and levels are left out.", "Holding 4f in the core can leave false steps in formation energy against La and Lu, which keep it in the valence. We haven't measured them in LAK. A frozen 4f shell overstates the lanthanides' contraction. In our r²SCAN tests against measured cells, insulators' volumes were typically 2% too large with Pr or Nd and 1 to 2% too small with Dy to Tm, against 0.5% too large with Y, La or Lu."], "values": {"volume_Å3_per_atom": 18.59, "density_g_per_cm3": 6.65, "formation_energy_eV_per_atom": -0.375, "band_gap_eV": 0.0, "magnetic_order_without_4f_moments": "none"}, "structure": {"cell": {"a": 4.033, "c": 3.96}, "sites": [["Er", "1a", 0, 0, 0], ["Si", "2d", "1/3", "2/3", 0.5]], "relaxed_in": "LAK", "starting_structure": "a calculated one from the Materials Project", "before_relaxation": {"space_group": "P6/mmm", "cell": {"a": 4.07, "c": 3.862}, "sites": [["Er", "1a", 0, 0, 0], ["Si", "2d", "1/3", "2/3", 0.5]]}}, "notes_on_the_results": {"notes": ["Relaxed ErSi₂: space group P6/mmm, 3 atoms in the primitive cell, 18.59 Å³ per atom, 6.65 g/cm³", "Neighbours: Er has 12 Si at 3.06 Å. Si has 3 Si at 2.33 Å and 6 Er at 3.06 Å. The shortest Er–Er distance is 3.96 Å.", "Formation energy: −0.375 eV per atom, from hcp Er (space group P6_3/mmc, with weak ferromagnetic 5d moments in LAK) and Si (space group Fd-3m).", "Magnetism: no moments. No lower state came from starting with parallel spins. Er's 4f moment is left out, since its 4f electrons are held in the core.", "Band gap (LAK): none, so it is a metal. The density of states at the Fermi level, averaged over about 0.1 eV, is 0.55 per eV per atom."]}, "run_times": {"this_calculation": ["The learned potential PET-OMat, first guess at the structure, which DFT may not use (3 atoms): 8 s on 4 vCPUs (AMD EPYC).", "VASP, LAK single point, 3 runs (3 atoms, light settings): from 18 s (8×8×8 k-mesh) to 37 s (8×8×8 k-mesh, spin-polarised) on 4 vCPUs (AMD EPYC), summing to 74 s.", "The learned potential PET-OMat, finite-difference Hessian to precondition DFT's relaxation, 2 runs (3 atoms): 12 s each on 4 vCPUs.", "VASP, LAK relaxation, 2 runs (3 atoms): 99 s (8×8×8 k-mesh, 5 steps) and 2.1 min (2,366 k-points, 3 steps) on 4 vCPUs (AMD EPYC).", "VASP, LAK single point with band energies (3 atoms, 10×10×10 k-mesh, bands at 171 k-points): 68 s on 4 vCPUs (AMD EPYC).", "Together these used 26 vCPU-minutes."]}}